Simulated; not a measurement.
{"material": "In on Ga₂AsSb(110)", "family": "semiconductors under one contact", "design": {"semiconductor": "Ga2AsSb", "face": "(110)", "contact": "In"}, "name": "In on Ga₂AsSb(110)", "semiconductor": "Ga2AsSb", "semiconductor_face": "(110)", "contact": "In", "contact_structure": "body-centred tetragonal", "contact_space_group": "I4/mmm", "spin": "none, so any magnetic order is left out", "terminating_element": null, "segregated_element": null, "method": "Periodic cells of alternating semiconductor and contact, each with two interfaces and its own orientation of the contact, which takes the strain. The learned potential PET-MAD chose each cell's endings and arrangement. Our DFT code then relaxed all but the semiconductor's middle in r²SCAN (PAW, 480 eV). A barrier joins r²SCAN's Fermi level to the bulk's HSE06 band edges through the electrostatic potential in that middle, with spin–orbit coupling in the valence edge. It and the interface energy are means of the cell's two interfaces. The interface energy is against the bulk semiconductor and the strained contact, whose strain energy is the learned potential's, at the chemical potentials given, which are in the middle of any range that is left free, and against the pure element for any added atoms. That with no reservoir has each cell at the potentials that favour it least, of those that the two crystals allow with the difference between the two mixed elements held as given. A relaxation has settled once its forces are under 0.12 eV/Å and the next step promises under 0.03 eV, or once they are under 0.35 eV/Å and two steps have gained under 0.03 eV.", "check_against_measurements": {"summary": "The calculated electron barriers were compared with 84 published values, for cleanly laid metals and a few silicides on 16 semiconductors, and their difference between two semiconductors under one contact was 0.42 eV off (root mean square), or 0.38 eV without two partly finished cases. Diamond, SiC, GaN and ZnO were then set aside, as their barriers had been 0.6 to 1.2 eV off in separate checks of changing the contact, and on the other eleven it was 0.30 eV off, against 0.58 eV for predicting none, with barriers that were 0.16 eV too low on average, and nearly 0.4 eV on ZnS, ZnTe and CdTe. The difference between two contacts on one III–V crystal was worse than predicting none, and so was that between two nitrides or other such compounds on Si or Ge. On Ge, counting a later comparison, six of the seven contacts that were calculated under 0.35 eV measure 0.49 to 0.60. The ordered alloys, InAs, GaSb, AlSb, AlP, BP, BAs, BeTe, CdSe, the polar faces of CdS, compound contacts on any of these but Si and Ge, hole barriers, interface energies and the effect of changing the face are unchecked.", "properties": {"electron barrier": {"bar": "missed, with an error in a change of 0.42 eV, against a bar of 0.40 and 1.50 for predicting no change, once two partly finished cases are counted", "least_change_taken_as_resolved": "0.45 eV"}}, "failed": {"a barrier's change between two contacts on one III–V crystal": "an error in a change of 0.22 eV, against a bar of 0.40 and 0.17 for predicting no change", "a barrier's change between two nitrides or other such compounds on Si or Ge": "an error in a change of 0.36 eV, against a bar of 0.40 and 0.26 for predicting no change"}}, "notes": ["arsenic's chemical potential is against its layers as r²SCAN relaxed them, which lie much further apart than in grey arsenic", "every interface is clean and at 0 K; the search lets the outer 3 to 4 Å of each crystal mix, which for a reactive metal can take up most or all of the contact, as that may be only 11 Å thick", "the search is short and can miss the lowest arrangement, and the barriers have no image lowering or band bending", "the k-mesh is shifted to leave out the zone's centre, so states at a band's very edge aren't sampled; a negative barrier means that the Fermi level lies in the band, and its size is rough", "VASP supplied the band edges' small steps from the k-mesh to the true extrema, and the spin–orbit shift", "the two mixed elements' chemical potentials differ as the energies of formation of GaAs and GaSb do, or as nearly as the contact allows", "Ga₂AsSb is an ordered crystal, which stands for the alloy with equal parts", "a parent compound's calculated gap is 0.2 to 0.4 eV too narrow, so this crystal's is probably narrower than the real alloy's"], "caution": "Some of these results are doubtful; see the notes after them.", "electron_barrier_eV": 0.33, "hole_barrier_eV": 0.08, "hse06_band_gap_eV": 0.41, "interface_energy_J_per_m2": 0.31, "interface_energy_with_no_reservoir_J_per_m2": 0.36, "values_are": "means over the cells", "cells_without_a_result": 0, "barrier_standard_error_eV": 0.07, "barrier_standard_error_is": "from the 0.14 eV by which such a contact's cells usually scatter", "chemical_potentials_against_the_elements_eV": {"Ga": -0.2, "As": -0.63, "Sb": -0.2, "In": 0.0}, "cells": [{"contact_face": "(001)", "contact_strains_percent": [5.1, -0.9], "area_angstrom2": 98.6, "formula": "As24Ga48In52Sb29", "electron_barrier_eV": 0.35, "hole_barrier_eV": 0.06, "interface_energy_J_per_m2": 0.25, "k_mesh": [4, 4, 1], "largest_force_eV_per_angstrom": 0.049, "relaxation_settled": true, "thickest_mixed_layer_angstrom": 2.2, "contact_atoms": 52, "contact_atoms_over_3.6_angstrom_from_the_semiconductors": 34, "structure_from_the_learned_potential": {"lattice_angstrom": [[8.351, 5.905, 0.0], [-8.351, 5.905, 0.0], [6.767, -1.606, 41.487]], "species": ["In", "In", "In", "In", "In", "In", "In", "In", "In", "In", "In", "In", "In", "In", "Sb", "In", "In", "Sb", "Sb", "Ga", "Sb", "Sb", "Ga", "Ga", "As", "As", "As", "As", "Ga", "Ga", "Ga", "Ga", "Ga", "Ga", "Ga", "Ga", "Sb", "Sb", "Sb", "Sb", "As", "Ga", "As", "Ga", "As", "Ga", "As", "Ga", "Ga", "Sb", "Ga", "Sb", "Ga", "Sb", "Ga", "Sb", "As", "Ga", "As", "Ga", "As", "Ga", "As", "Ga", "Ga", "Sb", "Ga", "Sb", "Ga", "Sb", "Ga", "Sb", "As", "Ga", "As", "Ga", "As", "Ga", "As", "Ga", "Ga", "Sb", "Ga", "Sb", "Ga", "Sb", "Ga", "Sb", "As", "As", "As", "As", "Ga", "Ga", "Ga", "Ga", "Ga", "Ga", "Ga", "Ga", "Sb", "Sb", "Sb", "Sb", "As", "As", "As", "As", "Ga", "Ga", "Ga", "Ga", "Ga", "In", "Sb", "In", "In", "Sb", "Sb", "Sb", "In", "In", "In", "In", "In", "In", "In", "In", "In", "In", "In", "In", "In", "In", "In", "In", "In", "In", "In", "In", "In", "In", "In", "In", "In", "In", "In", "In", "In", "In", "In", "In", "In"], "cartesian_positions_angstrom": [[-0.552, 2.614, -16.077], [1.404, 8.693, -16.667], [-3.984, 8.69, -16.37], [-0.953, 6.819, -15.996], [-3.615, 5.272, -16.27], [1.883, 5.42, -16.243], [-6.49, 6.224, -16.023], [6.375, 5.734, -16.136], [3.94, 7.452, -15.344], [-2.774, 3.618, -13.726], [2.046, 2.751, -14.283], [-0.082, 4.813, -13.866], [-1.898, 8.723, -14.048], [4.224, 4.822, -13.858], [0.178, 10.717, -13.91], [2.614, 9.329, -13.418], [-4.227, 5.542, -11.674], [2.09, 7.376, -11.439], [-2.101, 7.408, -11.557], [-0.027, 5.831, -11.399], [6.224, 7.546, -11.622], [-6.242, 7.517, -11.648], [4.223, 5.882, -11.359], [-0.006, 11.898, -11.476], [-0.001, 10.392, -9.442], [4.199, 4.456, -9.356], [0.001, 4.428, -9.363], [-4.178, 4.391, -9.279], [-2.082, 8.992, -9.445], [2.076, 8.978, -9.366], [2.115, 3.089, -9.457], [-2.093, 3.041, -9.405], [0.005, 11.709, -7.315], [-4.175, 5.828, -7.28], [4.181, 5.825, -7.28], [-0.008, 5.804, -7.292], [-2.08, 7.403, -7.337], [-6.265, 7.404, -7.35], [6.278, 7.381, -7.309], [2.072, 7.379, -7.297], [-4.176, 4.429, -5.22], [2.088, 8.96, -5.22], [0.0, 10.334, -5.22], [-2.088, 8.96, -5.22], [0.0, 4.429, -5.22], [-2.088, 3.055, -5.22], [4.176, 4.429, -5.22], [2.088, 3.055, -5.22], [-4.176, 5.803, -3.132], [2.088, 7.381, -3.132], [0.0, 11.708, -3.132], [-2.088, 7.381, -3.132], [0.0, 5.803, -3.132], [6.264, 7.381, -3.132], [4.176, 5.803, -3.132], [-6.264, 7.381, -3.132], [-4.176, 4.429, -1.044], [2.088, 8.96, -1.044], [0.0, 10.334, -1.044], [-2.088, 8.96, -1.044], [0.0, 4.429, -1.044], [-2.088, 3.055, -1.044], [4.176, 4.429, -1.044], [2.088, 3.055, -1.044], [-4.176, 5.803, 1.044], [2.088, 7.381, 1.044], [0.0, 11.708, 1.044], [-2.088, 7.381, 1.044], [0.0, 5.803, 1.044], [6.264, 7.381, 1.044], [4.176, 5.803, 1.044], [-6.264, 7.381, 1.044], [-4.176, 4.429, 3.132], [2.088, 8.96, 3.132], [0.0, 10.334, 3.132], [-2.088, 8.96, 3.132], [0.0, 4.429, 3.132], [-2.088, 3.055, 3.132], [4.176, 4.429, 3.132], [2.088, 3.055, 3.132], [-4.176, 5.803, 5.22], [2.088, 7.381, 5.22], [0.0, 11.708, 5.22], [-2.088, 7.381, 5.22], [0.0, 5.803, 5.22], [6.264, 7.381, 5.22], [4.176, 5.803, 5.22], [-6.264, 7.381, 5.22], [-0.002, 4.413, 7.274], [-4.178, 4.421, 7.282], [0.003, 10.329, 7.287], [4.172, 4.416, 7.296], [-2.093, 3.041, 7.322], [2.089, 8.951, 7.319], [2.087, 3.038, 7.332], [-2.086, 8.95, 7.327], [-0.001, 5.804, 9.323], [-4.181, 5.804, 9.34], [0.002, 11.719, 9.353], [4.165, 5.791, 9.37], [6.251, 7.367, 9.422], [2.084, 7.38, 9.421], [-2.094, 7.377, 9.43], [-6.254, 7.391, 9.458], [-0.004, 4.396, 11.338], [-4.176, 4.455, 11.394], [-0.017, 10.342, 11.396], [4.204, 4.468, 11.482], [2.08, 9.003, 11.498], [-2.101, 3.068, 11.495], [2.102, 3.076, 11.576], [-2.075, 8.947, 11.543], [4.23, 5.939, 13.496], [-0.063, 5.753, 13.604], [2.124, 7.488, 13.671], [-4.209, 5.755, 13.744], [-0.104, 11.596, 13.759], [1.993, 1.67, 13.868], [-2.148, 1.809, 13.806], [-2.111, 7.652, 13.842], [-0.161, 3.578, 15.468], [-0.906, 9.59, 15.658], [4.493, 4.783, 15.878], [-3.631, 3.694, 15.629], [2.812, 2.498, 16.585], [1.931, 8.553, 16.346], [6.656, 5.605, 17.912], [-0.547, 7.123, 17.513], [4.472, 7.569, 17.837], [2.064, 5.527, 17.631], [-4.461, 5.981, 17.991], [1.149, 10.587, 18.451], [-1.821, 4.435, 17.948], [0.231, 2.043, 18.038], [-2.921, 8.671, 18.604], [5.482, 5.119, 20.72], [-1.003, 1.841, 20.773], [0.144, 5.261, 20.306], [-0.09, 8.53, 20.307], [-5.935, 6.288, 20.798], [2.628, 3.358, 19.868], [2.778, 7.387, 20.309], [-3.481, 3.79, 20.414], [-2.754, 6.819, 21.184], [-2.687, 9.185, 23.196], [8.312, 5.042, 22.254], [1.206, 2.864, 22.69], [0.197, 7.402, 23.147], [2.77, 9.548, 22.762], [-4.83, 6.824, 23.601], [2.947, 5.391, 22.513], [5.384, 7.562, 23.27], [-1.516, 4.53, 22.951]]}, "structure_relaxed_in_r2scan": {"lattice_angstrom": [[8.351, 5.905, 0.0], [-8.351, 5.905, 0.0], [6.626, -1.776, 41.419]], "species": ["In", "In", "In", "In", "In", "In", "In", "In", "In", "In", "In", "In", "In", "In", "Sb", "In", "In", "Sb", "Sb", "Ga", "Sb", "Sb", "Ga", "Ga", "As", "As", "As", "As", "Ga", "Ga", "Ga", "Ga", "Ga", "Ga", "Ga", "Ga", "Sb", "Sb", "Sb", "Sb", "As", "Ga", "As", "Ga", "As", "Ga", "As", "Ga", "Ga", "Sb", "Ga", "Sb", "Ga", "Sb", "Ga", "Sb", "As", "Ga", "As", "Ga", "As", "Ga", "As", "Ga", "Ga", "Sb", "Ga", "Sb", "Ga", "Sb", "Ga", "Sb", "As", "Ga", "As", "Ga", "As", "Ga", "As", "Ga", "Ga", "Sb", "Ga", "Sb", "Ga", "Sb", "Ga", "Sb", "As", "As", "As", "As", "Ga", "Ga", "Ga", "Ga", "Ga", "Ga", "Ga", "Ga", "Sb", "Sb", "Sb", "Sb", "As", "As", "As", "As", "Ga", "Ga", "Ga", "Ga", "Ga", "In", "Sb", "In", "In", "Sb", "Sb", "Sb", "In", "In", "In", "In", "In", "In", "In", "In", "In", "In", "In", "In", "In", "In", "In", "In", "In", "In", "In", "In", "In", "In", "In", "In", "In", "In", "In", "In", "In", "In", "In", "In", "In"], "cartesian_positions_angstrom": [[-0.471, 2.683, -16.168], [1.526, 8.597, -16.893], [-4.007, 8.757, -16.378], [-0.925, 6.883, -15.98], [-3.594, 5.328, -16.241], [1.853, 5.454, -16.245], [-6.465, 6.216, -15.976], [6.399, 5.884, -16.113], [3.896, 7.458, -15.325], [-2.75, 3.58, -13.695], [2.02, 2.745, -14.232], [-0.094, 4.83, -13.884], [-1.928, 8.718, -14.023], [4.207, 4.845, -13.87], [0.144, 10.716, -13.912], [2.591, 9.344, -13.446], [-4.216, 5.493, -11.698], [2.055, 7.384, -11.461], [-2.116, 7.385, -11.544], [-0.033, 5.798, -11.388], [6.221, 7.523, -11.608], [-6.235, 7.48, -11.623], [4.187, 5.894, -11.329], [-0.012, 11.876, -11.476], [-0.009, 10.38, -9.436], [4.188, 4.447, -9.347], [-0.007, 4.406, -9.349], [-4.184, 4.383, -9.273], [-2.088, 8.991, -9.442], [2.072, 8.972, -9.364], [2.111, 3.078, -9.449], [-2.108, 3.031, -9.39], [0.007, 11.702, -7.311], [-4.174, 5.828, -7.277], [4.175, 5.826, -7.275], [-0.012, 5.798, -7.288], [-2.081, 7.4, -7.34], [-6.265, 7.394, -7.344], [6.277, 7.369, -7.302], [2.065, 7.373, -7.296], [-4.176, 4.429, -5.22], [2.088, 8.96, -5.22], [0.0, 10.334, -5.22], [-2.088, 8.96, -5.22], [0.0, 4.429, -5.22], [-2.088, 3.055, -5.22], [4.176, 4.429, -5.22], [2.088, 3.055, -5.22], [-4.176, 5.803, -3.132], [2.088, 7.381, -3.132], [0.0, 11.708, -3.132], [-2.088, 7.381, -3.132], [0.0, 5.803, -3.132], [6.264, 7.381, -3.132], [4.176, 5.803, -3.132], [-6.264, 7.381, -3.132], [-4.176, 4.429, -1.044], [2.088, 8.96, -1.044], [0.0, 10.334, -1.044], [-2.088, 8.96, -1.044], [0.0, 4.429, -1.044], [-2.088, 3.055, -1.044], [4.176, 4.429, -1.044], [2.088, 3.055, -1.044], [-4.176, 5.803, 1.044], [2.088, 7.381, 1.044], [0.0, 11.708, 1.044], [-2.088, 7.381, 1.044], [0.0, 5.803, 1.044], [6.264, 7.381, 1.044], [4.176, 5.803, 1.044], [-6.264, 7.381, 1.044], [-4.176, 4.429, 3.132], [2.088, 8.96, 3.132], [0.0, 10.334, 3.132], [-2.088, 8.96, 3.132], [0.0, 4.429, 3.132], [-2.088, 3.055, 3.132], [4.176, 4.429, 3.132], [2.088, 3.055, 3.132], [-4.176, 5.803, 5.22], [2.088, 7.381, 5.22], [0.0, 11.708, 5.22], [-2.088, 7.381, 5.22], [0.0, 5.803, 5.22], [6.264, 7.381, 5.22], [4.176, 5.803, 5.22], [-6.264, 7.381, 5.22], [0.001, 4.424, 7.276], [-4.175, 4.428, 7.282], [0.007, 10.339, 7.288], [4.177, 4.424, 7.29], [-2.088, 3.049, 7.327], [2.091, 8.96, 7.318], [2.09, 3.05, 7.33], [-2.082, 8.958, 7.33], [0.008, 5.825, 9.319], [-4.178, 5.827, 9.33], [0.009, 11.735, 9.346], [4.177, 5.811, 9.349], [6.26, 7.382, 9.434], [2.095, 7.395, 9.426], [-2.086, 7.389, 9.441], [-6.252, 7.412, 9.463], [-0.002, 4.425, 11.343], [-4.161, 4.459, 11.378], [-0.002, 10.358, 11.391], [4.225, 4.491, 11.452], [2.093, 9.018, 11.508], [-2.087, 3.078, 11.519], [2.117, 3.122, 11.572], [-2.062, 8.971, 11.552], [4.269, 5.923, 13.49], [-0.082, 5.8, 13.612], [2.158, 7.472, 13.666], [-4.202, 5.78, 13.718], [-0.097, 11.679, 13.726], [2.025, 1.714, 13.861], [-2.155, 1.875, 13.868], [-2.129, 7.732, 13.897], [-0.22, 3.633, 15.524], [-0.742, 9.634, 15.629], [4.543, 4.693, 15.826], [-3.7, 3.75, 15.661], [2.689, 2.586, 16.577], [1.94, 8.476, 16.36], [6.686, 5.65, 17.827], [-0.594, 6.982, 17.371], [4.493, 7.558, 17.858], [2.119, 5.588, 17.684], [-4.502, 6.048, 18.001], [1.174, 10.633, 18.421], [-1.928, 4.391, 18.049], [0.233, 2.114, 18.177], [-2.878, 8.634, 18.405], [5.464, 5.027, 20.552], [-1.143, 1.756, 20.839], [0.216, 5.239, 20.201], [-0.026, 8.424, 20.147], [-5.824, 6.153, 20.881], [2.672, 3.22, 19.839], [2.812, 7.279, 20.349], [-3.59, 3.753, 20.486], [-2.714, 6.832, 21.054], [-2.667, 9.149, 23.109], [8.286, 4.895, 22.064], [1.181, 2.907, 22.579], [0.142, 7.311, 23.069], [2.645, 9.42, 22.842], [-4.933, 6.799, 23.65], [3.106, 5.282, 22.528], [5.32, 7.597, 23.42], [-1.52, 4.513, 22.854]]}}, {"contact_face": "(101)", "contact_strains_percent": [-0.9, -3.4], "area_angstrom2": 74.0, "formula": "As21Ga39In37Sb21", "electron_barrier_eV": 0.39, "hole_barrier_eV": 0.02, "interface_energy_J_per_m2": 0.31, "rough_electron_barriers_at_the_semiconductors_upper_and_lower_faces_from_the_field_in_its_middle_eV": [0.46, 0.33], "k_mesh": [4, 2, 1], "largest_force_eV_per_angstrom": 0.05, "relaxation_settled": true, "thickest_mixed_layer_angstrom": 0.3, "contact_atoms": 37, "contact_atoms_over_3.6_angstrom_from_the_semiconductors": 26, "structure_from_the_learned_potential": {"lattice_angstrom": [[0.0, 5.905, 0.0], [-12.527, 0.0, 0.0], [-5.166, 0.389, 42.291]], "species": ["In", "In", "In", "In", "In", "In", "In", "In", "In", "In", "In", "In", "In", "In", "In", "In", "Ga", "As", "As", "Ga", "As", "Ga", "Sb", "Sb", "Ga", "Sb", "Ga", "As", "As", "As", "Ga", "Ga", "Ga", "Ga", "Ga", "Ga", "Sb", "Sb", "Sb", "As", "Ga", "As", "Ga", "As", "Ga", "Ga", "Sb", "Ga", "Sb", "Ga", "Sb", "As", "Ga", "As", "Ga", "As", "Ga", "Ga", "Sb", "Ga", "Sb", "Ga", "Sb", "As", "Ga", "As", "Ga", "As", "Ga", "Ga", "Sb", "Ga", "Sb", "Ga", "Sb", "As", "As", "As", "Ga", "Ga", "Ga", "Ga", "Ga", "Ga", "Sb", "Sb", "Sb", "As", "As", "As", "Ga", "Ga", "Ga", "Ga", "In", "In", "Sb", "Sb", "Sb", "In", "In", "In", "In", "In", "In", "In", "In", "In", "In", "In", "In", "In", "In", "In", "In", "In", "In", "In"], "cartesian_positions_angstrom": [[-3.834, 4.874, -19.142], [-12.108, 1.834, -19.048], [-8.212, 4.783, -19.322], [-5.86, 1.846, -19.079], [-2.66, 1.934, -19.031], [-0.818, 4.748, -18.68], [-9.002, 1.827, -19.082], [-10.569, 4.545, -17.401], [-6.11, 4.554, -17.283], [-10.663, 1.654, -16.329], [-2.567, 2.452, -16.155], [-5.72, 1.853, -15.999], [-3.641, 5.52, -15.868], [-0.608, 6.024, -15.765], [-8.173, 6.102, -15.751], [-10.435, 3.093, -13.875], [-6.192, 3.106, -13.642], [-8.217, 4.529, -13.565], [-0.111, 4.559, -13.546], [-2.104, 3.118, -13.567], [-4.152, 4.493, -13.409], [-8.325, 5.808, -11.45], [-10.429, 1.456, -11.557], [-6.266, 1.524, -11.526], [-0.001, 5.812, -11.426], [-2.072, 1.498, -11.503], [-4.18, 5.861, -11.388], [-8.349, 4.432, -9.378], [0.012, 4.422, -9.372], [-4.171, 4.45, -9.347], [-10.427, 3.036, -9.447], [-6.258, 3.073, -9.411], [-2.085, 3.074, -9.406], [-8.355, 5.809, -7.301], [-12.518, 5.808, -7.301], [-4.173, 5.819, -7.283], [-10.437, 1.486, -7.323], [-6.264, 1.484, -7.32], [-2.08, 1.482, -7.315], [-8.351, 4.429, -5.22], [-10.439, 3.055, -5.22], [-4.176, 4.429, -5.22], [-6.264, 3.055, -5.22], [-12.527, 4.429, -5.22], [-2.088, 3.055, -5.22], [-8.351, 5.803, -3.132], [-10.439, 1.476, -3.132], [-4.176, 5.803, -3.132], [-6.264, 1.476, -3.132], [-12.527, 5.803, -3.132], [-2.088, 1.476, -3.132], [-8.351, 4.429, -1.044], [-10.439, 3.055, -1.044], [-4.176, 4.429, -1.044], [-6.264, 3.055, -1.044], [-12.527, 4.429, -1.044], [-2.088, 3.055, -1.044], [-8.351, 5.803, 1.044], [-10.439, 1.476, 1.044], [-4.176, 5.803, 1.044], [-6.264, 1.476, 1.044], [-12.527, 5.803, 1.044], [-2.088, 1.476, 1.044], [-8.351, 4.429, 3.132], [-10.439, 3.055, 3.132], [-4.176, 4.429, 3.132], [-6.264, 3.055, 3.132], [-12.527, 4.429, 3.132], [-2.088, 3.055, 3.132], [-8.351, 5.803, 5.22], [-10.439, 1.476, 5.22], [-4.176, 5.803, 5.22], [-6.264, 1.476, 5.22], [-12.527, 5.803, 5.22], [-2.088, 1.476, 5.22], [-4.182, 4.419, 7.285], [-0.003, 4.415, 7.278], [-8.352, 4.419, 7.284], [-10.438, 3.046, 7.323], [-2.095, 3.047, 7.321], [-6.266, 3.036, 7.336], [-12.533, 5.817, 9.324], [-8.36, 5.794, 9.352], [-4.181, 5.797, 9.352], [-10.444, 1.479, 9.428], [-2.095, 1.48, 9.425], [-6.271, 1.464, 9.45], [-8.356, 4.423, 11.405], [-4.186, 4.427, 11.405], [-0.006, 4.485, 11.398], [-10.457, 3.065, 11.53], [-2.087, 3.069, 11.522], [-6.268, 3.042, 11.562], [-0.013, 5.811, 13.519], [-4.159, 5.719, 13.764], [-8.395, 5.752, 13.742], [-10.566, 1.737, 13.838], [-1.998, 1.721, 13.816], [-6.262, 1.802, 13.943], [-12.588, 3.673, 15.186], [-8.443, 3.362, 15.37], [-4.065, 3.356, 15.428], [-1.681, 5.217, 17.514], [-10.97, 5.243, 17.544], [-7.873, 5.412, 17.694], [-6.312, 2.361, 17.808], [-4.832, 5.343, 17.79], [-0.079, 2.079, 17.655], [-3.163, 2.093, 17.932], [-9.532, 2.244, 17.862], [-3.205, 0.73, 20.782], [-4.751, 3.812, 20.568], [-6.349, 0.706, 20.72], [-7.887, 3.614, 20.42], [-9.49, 0.593, 20.463], [-11.065, 3.605, 20.41], [-0.041, 0.643, 20.377], [-1.667, 3.666, 20.258]]}, "structure_relaxed_in_r2scan": {"lattice_angstrom": [[0.0, 5.905, 0.0], [-12.527, 0.0, 0.0], [-5.293, 0.152, 42.152]], "species": ["In", "In", "In", "In", "In", "In", "In", "In", "In", "In", "In", "In", "In", "In", "In", "In", "Ga", "As", "As", "Ga", "As", "Ga", "Sb", "Sb", "Ga", "Sb", "Ga", "As", "As", "As", "Ga", "Ga", "Ga", "Ga", "Ga", "Ga", "Sb", "Sb", "Sb", "As", "Ga", "As", "Ga", "As", "Ga", "Ga", "Sb", "Ga", "Sb", "Ga", "Sb", "As", "Ga", "As", "Ga", "As", "Ga", "Ga", "Sb", "Ga", "Sb", "Ga", "Sb", "As", "Ga", "As", "Ga", "As", "Ga", "Ga", "Sb", "Ga", "Sb", "Ga", "Sb", "As", "As", "As", "Ga", "Ga", "Ga", "Ga", "Ga", "Ga", "Sb", "Sb", "Sb", "As", "As", "As", "Ga", "Ga", "Ga", "Ga", "In", "In", "Sb", "Sb", "Sb", "In", "In", "In", "In", "In", "In", "In", "In", "In", "In", "In", "In", "In", "In", "In", "In", "In", "In", "In"], "cartesian_positions_angstrom": [[-3.816, 4.88, -19.057], [-12.101, 2.003, -19.028], [-8.156, 4.717, -19.439], [-5.825, 1.909, -19.09], [-2.671, 1.976, -18.996], [-0.81, 4.845, -18.648], [-9.005, 1.793, -19.099], [-10.484, 4.537, -17.528], [-6.16, 4.544, -17.36], [-10.616, 1.69, -16.326], [-2.614, 2.364, -16.133], [-5.755, 1.88, -16.039], [-3.736, 5.497, -15.83], [-0.542, 6.084, -15.755], [-8.163, 6.09, -15.75], [-10.455, 3.116, -13.86], [-6.22, 3.042, -13.649], [-8.216, 4.524, -13.556], [-0.147, 4.564, -13.549], [-2.107, 3.073, -13.577], [-4.177, 4.444, -13.401], [-8.334, 5.798, -11.434], [-10.44, 1.448, -11.567], [-6.275, 1.504, -11.508], [-0.015, 5.808, -11.412], [-2.09, 1.48, -11.493], [-4.192, 5.836, -11.372], [-8.357, 4.422, -9.372], [0.006, 4.414, -9.368], [-4.181, 4.439, -9.334], [-10.435, 3.032, -9.453], [-6.266, 3.068, -9.402], [-2.095, 3.07, -9.405], [-8.359, 5.805, -7.297], [-12.521, 5.804, -7.297], [-4.177, 5.82, -7.275], [-10.44, 1.483, -7.328], [-6.271, 1.479, -7.314], [-2.083, 1.478, -7.317], [-8.351, 4.429, -5.22], [-10.439, 3.055, -5.22], [-4.176, 4.429, -5.22], [-6.264, 3.055, -5.22], [-12.527, 4.429, -5.22], [-2.088, 3.055, -5.22], [-8.351, 5.803, -3.132], [-10.439, 1.476, -3.132], [-4.176, 5.803, -3.132], [-6.264, 1.476, -3.132], [-12.527, 5.803, -3.132], [-2.088, 1.476, -3.132], [-8.351, 4.429, -1.044], [-10.439, 3.055, -1.044], [-4.176, 4.429, -1.044], [-6.264, 3.055, -1.044], [-12.527, 4.429, -1.044], [-2.088, 3.055, -1.044], [-8.351, 5.803, 1.044], [-10.439, 1.476, 1.044], [-4.176, 5.803, 1.044], [-6.264, 1.476, 1.044], [-12.527, 5.803, 1.044], [-2.088, 1.476, 1.044], [-8.351, 4.429, 3.132], [-10.439, 3.055, 3.132], [-4.176, 4.429, 3.132], [-6.264, 3.055, 3.132], [-12.527, 4.429, 3.132], [-2.088, 3.055, 3.132], [-8.351, 5.803, 5.22], [-10.439, 1.476, 5.22], [-4.176, 5.803, 5.22], [-6.264, 1.476, 5.22], [-12.527, 5.803, 5.22], [-2.088, 1.476, 5.22], [-4.173, 4.429, 7.287], [0.009, 4.423, 7.276], [-8.342, 4.426, 7.285], [-10.427, 3.052, 7.327], [-2.086, 3.057, 7.319], [-6.257, 3.045, 7.341], [-12.506, 5.838, 9.305], [-8.34, 5.817, 9.341], [-4.164, 5.824, 9.34], [-10.42, 1.499, 9.447], [-2.072, 1.494, 9.425], [-6.254, 1.484, 9.468], [-8.324, 4.434, 11.387], [-4.155, 4.434, 11.38], [0.033, 4.502, 11.373], [-10.428, 3.073, 11.576], [-2.047, 3.085, 11.529], [-6.238, 3.055, 11.599], [0.057, 5.84, 13.485], [-4.133, 5.779, 13.706], [-8.351, 5.825, 13.681], [-10.524, 1.789, 13.931], [-1.934, 1.724, 13.812], [-6.21, 1.866, 14.018], [-12.622, 3.748, 15.173], [-8.379, 3.493, 15.451], [-3.946, 3.45, 15.412], [-1.68, 5.246, 17.374], [-10.953, 5.184, 17.571], [-7.87, 5.359, 17.947], [-6.386, 2.276, 17.993], [-4.819, 5.266, 17.834], [-0.082, 2.028, 17.557], [-3.285, 2.003, 17.857], [-9.565, 2.156, 17.877], [-3.272, 0.621, 20.639], [-4.796, 3.707, 20.466], [-6.423, 0.605, 20.728], [-7.978, 3.577, 20.427], [-9.59, 0.606, 20.505], [-11.149, 3.572, 20.256], [-0.164, 0.565, 20.202], [-1.715, 3.598, 19.94]]}}, {"contact_face": "(101)", "contact_strains_percent": [3.0, -0.9], "area_angstrom2": 98.6, "formula": "As24Ga50In54Sb29", "electron_barrier_eV": 0.31, "hole_barrier_eV": 0.1, "interface_energy_J_per_m2": 0.31, "k_mesh": [4, 2, 1], "largest_force_eV_per_angstrom": 0.083, "relaxation_settled": true, "thickest_mixed_layer_angstrom": 2.2, "contact_atoms": 54, "contact_atoms_over_3.6_angstrom_from_the_semiconductors": 37, "structure_from_the_learned_potential": {"lattice_angstrom": [[0.0, 5.905, 0.0], [-16.703, 0.0, 0.0], [1.793, -2.932, 42.684]], "species": ["In", "In", "In", "In", "In", "In", "In", "In", "In", "In", "In", "In", "Sb", "In", "In", "In", "In", "In", "Sb", "Sb", "Sb", "Ga", "Ga", "Sb", "Ga", "As", "As", "As", "As", "Ga", "Ga", "Ga", "Ga", "Ga", "Ga", "Ga", "Ga", "Sb", "Sb", "Sb", "Sb", "As", "Ga", "As", "Ga", "As", "Ga", "As", "Ga", "Ga", "Sb", "Ga", "Sb", "Ga", "Sb", "Ga", "Sb", "As", "Ga", "As", "Ga", "As", "Ga", "As", "Ga", "Ga", "Sb", "Ga", "Sb", "Ga", "Sb", "Ga", "Sb", "As", "Ga", "As", "Ga", "As", "Ga", "As", "Ga", "Ga", "Sb", "Ga", "Sb", "Ga", "Sb", "Ga", "Sb", "As", "As", "As", "As", "Ga", "Ga", "Ga", "Ga", "Ga", "Ga", "Ga", "Ga", "Sb", "Sb", "Sb", "Sb", "As", "As", "As", "As", "Ga", "Ga", "Ga", "Ga", "Ga", "Ga", "Ga", "Sb", "Sb", "In", "Sb", "Sb", "In", "In", "In", "In", "In", "In", "In", "In", "In", "In", "In", "In", "In", "In", "In", "In", "In", "In", "In", "In", "In", "In", "In", "In", "In", "In", "In", "In", "In", "In", "In", "In", "In", "In", "In", "In"], "cartesian_positions_angstrom": [[-6.705, 5.64, -16.187], [-3.594, 3.918, -16.994], [-0.7, 5.081, -16.985], [-10.156, 5.81, -15.668], [-14.428, 4.861, -16.503], [-12.892, 1.432, -15.595], [-8.29, 2.434, -16.211], [-15.277, 1.944, -17.55], [-3.832, 0.972, -15.714], [-1.018, 2.086, -15.829], [-10.554, 2.685, -14.185], [-5.858, 2.62, -14.271], [-3.865, 4.711, -13.742], [-8.18, 4.538, -13.775], [-12.667, 4.72, -13.908], [-1.212, 3.747, -13.32], [-15.155, 2.91, -14.178], [-16.738, 5.683, -11.554], [-14.594, 1.575, -11.656], [-2.096, 1.662, -11.549], [-6.285, 1.575, -11.595], [-8.311, 5.82, -11.427], [-12.547, 5.844, -11.46], [-10.416, 1.476, -11.587], [-4.179, 5.964, -11.383], [-4.145, 4.487, -9.369], [-12.547, 4.439, -9.408], [-8.344, 4.453, -9.369], [-16.694, 4.396, -9.248], [-14.635, 3.037, -9.439], [-6.238, 3.116, -9.451], [-2.074, 3.063, -9.368], [-10.44, 3.076, -9.476], [-4.189, 5.822, -7.283], [-16.691, 5.826, -7.26], [-12.514, 5.794, -7.311], [-8.353, 5.828, -7.296], [-10.443, 1.503, -7.349], [-6.264, 1.511, -7.346], [-14.592, 1.476, -7.326], [-2.096, 1.473, -7.294], [-12.527, 4.429, -5.22], [-14.615, 3.055, -5.22], [-8.351, 4.429, -5.22], [-10.439, 3.055, -5.22], [-4.176, 4.429, -5.22], [-6.264, 3.055, -5.22], [-16.703, 4.429, -5.22], [-2.088, 3.055, -5.22], [-12.527, 5.803, -3.132], [-14.615, 1.476, -3.132], [-8.351, 5.803, -3.132], [-10.439, 1.476, -3.132], [-4.176, 5.803, -3.132], [-6.264, 1.476, -3.132], [-16.703, 5.803, -3.132], [-2.088, 1.476, -3.132], [-12.527, 4.429, -1.044], [-14.615, 3.055, -1.044], [-8.351, 4.429, -1.044], [-10.439, 3.055, -1.044], [-4.176, 4.429, -1.044], [-6.264, 3.055, -1.044], [-16.703, 4.429, -1.044], [-2.088, 3.055, -1.044], [-12.527, 5.803, 1.044], [-14.615, 1.476, 1.044], [-8.351, 5.803, 1.044], [-10.439, 1.476, 1.044], [-4.176, 5.803, 1.044], [-6.264, 1.476, 1.044], [-16.703, 5.803, 1.044], [-2.088, 1.476, 1.044], [-12.527, 4.429, 3.132], [-14.615, 3.055, 3.132], [-8.351, 4.429, 3.132], [-10.439, 3.055, 3.132], [-4.176, 4.429, 3.132], [-6.264, 3.055, 3.132], [-16.703, 4.429, 3.132], [-2.088, 3.055, 3.132], [-12.527, 5.803, 5.22], [-14.615, 1.476, 5.22], [-8.351, 5.803, 5.22], [-10.439, 1.476, 5.22], [-4.176, 5.803, 5.22], [-6.264, 1.476, 5.22], [-16.703, 5.803, 5.22], [-2.088, 1.476, 5.22], [-8.357, 4.411, 7.269], [-0.001, 4.421, 7.294], [-4.17, 4.42, 7.287], [-12.537, 4.426, 7.298], [-10.454, 3.045, 7.321], [-14.619, 3.041, 7.326], [-6.259, 3.048, 7.316], [-2.085, 3.038, 7.333], [-0.007, 5.799, 9.365], [-8.36, 5.817, 9.304], [-4.179, 5.805, 9.349], [-12.535, 5.791, 9.383], [-14.624, 1.471, 9.435], [-10.448, 1.477, 9.426], [-6.265, 1.479, 9.414], [-2.094, 1.476, 9.451], [-0.023, 4.44, 11.446], [-8.339, 4.464, 11.357], [-4.196, 4.455, 11.416], [-12.529, 4.388, 11.446], [-14.642, 3.032, 11.561], [-10.407, 3.061, 11.536], [-2.122, 3.078, 11.551], [-6.274, 3.07, 11.509], [-0.078, 5.785, 13.527], [-12.479, 5.754, 13.488], [-8.297, 5.868, 13.384], [-10.43, 1.468, 13.675], [-14.609, 1.382, 13.66], [-4.203, 5.835, 13.722], [-1.97, 1.72, 13.842], [-6.38, 1.756, 13.777], [-0.594, 4.001, 15.508], [-7.778, 3.956, 15.19], [-4.736, 4.246, 16.026], [-12.181, 4.435, 15.82], [-9.905, 2.337, 16.429], [-14.683, 2.617, 16.236], [-3.202, 1.863, 16.703], [-7.959, 1.842, 18.854], [-5.676, 3.654, 20.34], [-7.011, 4.824, 17.935], [-10.028, 5.236, 17.919], [-17.056, 1.542, 17.696], [-2.225, 4.954, 17.786], [-14.724, 5.385, 17.488], [-12.398, 1.454, 17.736], [-4.879, 6.667, 19.032], [-14.243, 2.734, 20.001], [-16.193, 5.425, 20.159], [-0.714, 2.552, 20.443], [-2.754, 4.954, 20.748], [-3.492, 1.921, 21.688], [-6.671, 6.31, 21.828], [-8.38, 3.339, 21.92], [-9.768, 6.084, 21.053], [-10.822, 2.994, 19.963], [-12.805, 5.567, 20.178], [-14.157, 0.816, 22.662], [-15.747, 3.611, 22.98], [-0.598, 0.57, 22.894], [-2.219, 3.877, 23.865], [-4.479, 0.462, 24.25], [-5.607, 3.545, 23.584], [-7.942, 1.342, 24.463], [-9.569, 4.372, 24.466], [-11.022, 1.097, 23.737], [-12.319, 3.635, 22.651]]}, "structure_relaxed_in_r2scan": {"lattice_angstrom": [[0.0, 5.905, 0.0], [-16.703, 0.0, 0.0], [1.768, -2.935, 42.601]], "species": ["In", "In", "In", "In", "In", "In", "In", "In", "In", "In", "In", "In", "Sb", "In", "In", "In", "In", "In", "Sb", "Sb", "Sb", "Ga", "Ga", "Sb", "Ga", "As", "As", "As", "As", "Ga", "Ga", "Ga", "Ga", "Ga", "Ga", "Ga", "Ga", "Sb", "Sb", "Sb", "Sb", "As", "Ga", "As", "Ga", "As", "Ga", "As", "Ga", "Ga", "Sb", "Ga", "Sb", "Ga", "Sb", "Ga", "Sb", "As", "Ga", "As", "Ga", "As", "Ga", "As", "Ga", "Ga", "Sb", "Ga", "Sb", "Ga", "Sb", "Ga", "Sb", "As", "Ga", "As", "Ga", "As", "Ga", "As", "Ga", "Ga", "Sb", "Ga", "Sb", "Ga", "Sb", "Ga", "Sb", "As", "As", "As", "As", "Ga", "Ga", "Ga", "Ga", "Ga", "Ga", "Ga", "Ga", "Sb", "Sb", "Sb", "Sb", "As", "As", "As", "As", "Ga", "Ga", "Ga", "Ga", "Ga", "Ga", "Ga", "Sb", "Sb", "In", "Sb", "Sb", "In", "In", "In", "In", "In", "In", "In", "In", "In", "In", "In", "In", "In", "In", "In", "In", "In", "In", "In", "In", "In", "In", "In", "In", "In", "In", "In", "In", "In", "In", "In", "In", "In", "In", "In", "In"], "cartesian_positions_angstrom": [[-6.664, 5.614, -16.12], [-3.596, 3.944, -16.96], [-0.615, 5.046, -17.064], [-10.166, 5.778, -15.699], [-14.344, 4.873, -16.526], [-12.898, 1.503, -15.609], [-8.361, 2.345, -16.162], [-15.318, 1.942, -17.578], [-3.847, 0.964, -15.695], [-1.051, 2.061, -15.808], [-10.586, 2.715, -14.127], [-5.836, 2.634, -14.276], [-3.85, 4.718, -13.722], [-8.192, 4.502, -13.752], [-12.685, 4.761, -13.92], [-1.212, 3.733, -13.31], [-15.151, 3.01, -14.133], [-16.752, 5.67, -11.544], [-14.604, 1.556, -11.673], [-2.107, 1.657, -11.544], [-6.286, 1.574, -11.602], [-8.31, 5.822, -11.414], [-12.536, 5.838, -11.453], [-10.418, 1.47, -11.568], [-4.183, 5.955, -11.365], [-4.147, 4.483, -9.358], [-12.552, 4.432, -9.408], [-8.347, 4.45, -9.366], [-16.694, 4.385, -9.236], [-14.637, 3.028, -9.449], [-6.238, 3.119, -9.455], [-2.077, 3.064, -9.36], [-10.442, 3.082, -9.468], [-4.191, 5.824, -7.276], [-16.689, 5.831, -7.256], [-12.518, 5.794, -7.307], [-8.351, 5.835, -7.291], [-10.447, 1.498, -7.35], [-6.262, 1.511, -7.353], [-14.591, 1.473, -7.331], [-2.098, 1.468, -7.294], [-12.527, 4.429, -5.22], [-14.615, 3.055, -5.22], [-8.351, 4.429, -5.22], [-10.439, 3.055, -5.22], [-4.176, 4.429, -5.22], [-6.264, 3.055, -5.22], [-16.703, 4.429, -5.22], [-2.088, 3.055, -5.22], [-12.527, 5.803, -3.132], [-14.615, 1.476, -3.132], [-8.351, 5.803, -3.132], [-10.439, 1.476, -3.132], [-4.176, 5.803, -3.132], [-6.264, 1.476, -3.132], [-16.703, 5.803, -3.132], [-2.088, 1.476, -3.132], [-12.527, 4.429, -1.044], [-14.615, 3.055, -1.044], [-8.351, 4.429, -1.044], [-10.439, 3.055, -1.044], [-4.176, 4.429, -1.044], [-6.264, 3.055, -1.044], [-16.703, 4.429, -1.044], [-2.088, 3.055, -1.044], [-12.527, 5.803, 1.044], [-14.615, 1.476, 1.044], [-8.351, 5.803, 1.044], [-10.439, 1.476, 1.044], [-4.176, 5.803, 1.044], [-6.264, 1.476, 1.044], [-16.703, 5.803, 1.044], [-2.088, 1.476, 1.044], [-12.527, 4.429, 3.132], [-14.615, 3.055, 3.132], [-8.351, 4.429, 3.132], [-10.439, 3.055, 3.132], [-4.176, 4.429, 3.132], [-6.264, 3.055, 3.132], [-16.703, 4.429, 3.132], [-2.088, 3.055, 3.132], [-12.527, 5.803, 5.22], [-14.615, 1.476, 5.22], [-8.351, 5.803, 5.22], [-10.439, 1.476, 5.22], [-4.176, 5.803, 5.22], [-6.264, 1.476, 5.22], [-16.703, 5.803, 5.22], [-2.088, 1.476, 5.22], [-8.358, 4.414, 7.268], [-0.004, 4.422, 7.298], [-4.171, 4.422, 7.286], [-12.538, 4.427, 7.296], [-10.456, 3.05, 7.321], [-14.62, 3.044, 7.329], [-6.26, 3.051, 7.32], [-2.086, 3.041, 7.335], [-0.008, 5.802, 9.368], [-8.355, 5.827, 9.297], [-4.181, 5.816, 9.34], [-12.538, 5.796, 9.378], [-14.627, 1.473, 9.444], [-10.449, 1.477, 9.427], [-6.263, 1.486, 9.424], [-2.093, 1.48, 9.46], [-0.029, 4.45, 11.462], [-8.335, 4.476, 11.354], [-4.197, 4.47, 11.409], [-12.535, 4.383, 11.434], [-14.648, 3.041, 11.567], [-10.403, 3.074, 11.527], [-2.128, 3.092, 11.556], [-6.275, 3.077, 11.524], [-0.066, 5.806, 13.547], [-12.488, 5.709, 13.499], [-8.289, 5.884, 13.386], [-10.452, 1.446, 13.638], [-14.592, 1.379, 13.668], [-4.21, 5.845, 13.718], [-1.956, 1.745, 13.865], [-6.376, 1.802, 13.82], [-0.571, 4.005, 15.522], [-7.809, 3.995, 15.221], [-4.78, 4.193, 15.97], [-12.169, 4.335, 15.809], [-9.887, 2.277, 16.365], [-14.665, 2.57, 16.264], [-3.169, 1.901, 16.698], [-7.926, 1.867, 18.859], [-5.703, 3.597, 20.377], [-6.963, 4.839, 17.954], [-9.973, 5.228, 17.877], [-16.982, 1.49, 17.775], [-2.189, 4.967, 17.853], [-14.681, 5.324, 17.57], [-12.351, 1.422, 17.786], [-4.821, 6.652, 18.997], [-14.273, 2.781, 19.962], [-16.193, 5.446, 20.2], [-0.811, 2.611, 20.485], [-2.796, 4.976, 20.788], [-3.562, 1.905, 21.752], [-6.648, 6.266, 21.746], [-8.397, 3.336, 21.888], [-9.726, 6.128, 21.067], [-10.781, 3.056, 19.837], [-12.721, 5.561, 20.212], [-14.224, 0.842, 22.554], [-15.732, 3.642, 22.866], [-0.708, 0.657, 22.836], [-2.169, 3.899, 23.755], [-4.504, 0.428, 24.254], [-5.65, 3.561, 23.567], [-7.848, 1.357, 24.404], [-9.541, 4.402, 24.428], [-11.091, 1.005, 23.648], [-12.316, 3.56, 22.591]]}}, {"contact_face": "(100)", "contact_strains_percent": [5.1, -3.6], "area_angstrom2": 49.3, "formula": "As12Ga25In26Sb14", "electron_barrier_eV": 0.27, "hole_barrier_eV": 0.14, "interface_energy_J_per_m2": 0.36, "rough_electron_barriers_at_the_semiconductors_upper_and_lower_faces_from_the_field_in_its_middle_eV": [0.22, 0.33], "k_mesh": [4, 4, 1], "largest_force_eV_per_angstrom": 0.058, "relaxation_settled": true, "thickest_mixed_layer_angstrom": 0.3, "contact_atoms": 26, "contact_atoms_over_3.6_angstrom_from_the_semiconductors": 18, "structure_from_the_learned_potential": {"lattice_angstrom": [[0.0, 5.905, 0.0], [-8.351, 0.0, 0.0], [-3.973, 2.128, 41.283]], "species": ["In", "In", "In", "In", "In", "In", "In", "In", "In", "In", "Sb", "Sb", "Ga", "As", "Ga", "As", "Ga", "Ga", "Ga", "Sb", "Sb", "As", "Ga", "As", "Ga", "Ga", "Sb", "Ga", "Sb", "As", "Ga", "As", "Ga", "Ga", "Sb", "Ga", "Sb", "As", "Ga", "As", "Ga", "Ga", "Sb", "Ga", "Sb", "As", "As", "Ga", "Ga", "Ga", "Ga", "Sb", "Sb", "As", "As", "Ga", "Ga", "Ga", "Ga", "Sb", "Sb", "In", "In", "In", "In", "In", "In", "In", "In", "In", "In", "In", "In", "In", "In", "In", "In"], "cartesian_positions_angstrom": [[-5.799, 2.147, -17.293], [-0.44, 5.266, -17.064], [-3.113, 3.705, -16.752], [-6.101, 5.546, -15.291], [-0.479, 1.939, -15.196], [-3.271, 0.774, -15.159], [-6.002, 2.681, -14.207], [-0.344, 4.68, -13.837], [-3.255, 3.778, -13.615], [-4.068, 5.723, -11.587], [-2.03, 1.755, -11.705], [-6.282, 1.541, -11.599], [-0.046, 5.919, -11.453], [-0.012, 4.49, -9.394], [-6.263, 3.096, -9.446], [-4.155, 4.405, -9.288], [-2.073, 3.059, -9.424], [-8.343, 5.812, -7.291], [-4.176, 5.827, -7.278], [-6.272, 1.498, -7.341], [-2.072, 1.48, -7.326], [-4.176, 4.429, -5.22], [-6.264, 3.055, -5.22], [-8.351, 4.429, -5.22], [-2.088, 3.055, -5.22], [-4.176, 5.803, -3.132], [-6.264, 1.476, -3.132], [-8.351, 5.803, -3.132], [-2.088, 1.476, -3.132], [-4.176, 4.429, -1.044], [-6.264, 3.055, -1.044], [-8.351, 4.429, -1.044], [-2.088, 3.055, -1.044], [-4.176, 5.803, 1.044], [-6.264, 1.476, 1.044], [-8.351, 5.803, 1.044], [-2.088, 1.476, 1.044], [-4.176, 4.429, 3.132], [-6.264, 3.055, 3.132], [-8.351, 4.429, 3.132], [-2.088, 3.055, 3.132], [-4.176, 5.803, 5.22], [-6.264, 1.476, 5.22], [-8.351, 5.803, 5.22], [-2.088, 1.476, 5.22], [-0.004, 4.419, 7.284], [-4.179, 4.42, 7.294], [-6.265, 3.043, 7.322], [-2.093, 3.041, 7.325], [-8.358, 5.806, 9.341], [-4.183, 5.802, 9.363], [-2.097, 1.472, 9.432], [-6.267, 1.48, 9.43], [-0.01, 4.416, 11.388], [-4.174, 4.445, 11.442], [-2.1, 3.062, 11.541], [-6.258, 3.076, 11.537], [-0.06, 5.873, 13.343], [-4.158, 5.829, 13.487], [-6.277, 1.475, 13.638], [-2.113, 1.568, 13.73], [-0.008, 4.634, 15.719], [-4.352, 4.626, 15.889], [-6.371, 2.507, 16.352], [-1.097, 1.719, 16.528], [-6.904, 5.77, 18.09], [-3.956, 1.34, 17.771], [-2.091, 4.369, 17.852], [-7.021, 2.758, 19.566], [-4.46, 4.508, 19.745], [-1.372, 1.09, 19.648], [-4.267, 1.584, 20.993], [-1.382, 4.013, 20.866], [-7.092, 5.813, 21.316], [-4.306, 4.501, 22.868], [-1.55, 1.248, 22.831], [-7.051, 2.84, 22.828]]}, "structure_relaxed_in_r2scan": {"lattice_angstrom": [[0.0, 5.905, 0.0], [-8.351, 0.0, 0.0], [-3.984, 2.272, 41.036]], "species": ["In", "In", "In", "In", "In", "In", "In", "In", "In", "In", "Sb", "Sb", "Ga", "As", "Ga", "As", "Ga", "Ga", "Ga", "Sb", "Sb", "As", "Ga", "As", "Ga", "Ga", "Sb", "Ga", "Sb", "As", "Ga", "As", "Ga", "Ga", "Sb", "Ga", "Sb", "As", "Ga", "As", "Ga", "Ga", "Sb", "Ga", "Sb", "As", "As", "Ga", "Ga", "Ga", "Ga", "Sb", "Sb", "As", "As", "Ga", "Ga", "Ga", "Ga", "Sb", "Sb", "In", "In", "In", "In", "In", "In", "In", "In", "In", "In", "In", "In", "In", "In", "In", "In"], "cartesian_positions_angstrom": [[-5.975, 2.363, -17.162], [-0.453, 4.936, -16.938], [-3.229, 3.704, -16.684], [-6.197, 5.664, -15.301], [-0.46, 1.821, -15.236], [-3.325, 0.808, -15.22], [-6.03, 2.824, -14.128], [-0.334, 4.443, -13.75], [-3.296, 3.894, -13.576], [-4.006, 5.803, -11.522], [-1.964, 1.809, -11.782], [-6.269, 1.522, -11.592], [-0.028, 5.892, -11.479], [-0.001, 4.502, -9.395], [-6.264, 3.104, -9.467], [-4.137, 4.398, -9.286], [-2.046, 3.053, -9.452], [-8.333, 5.819, -7.286], [-4.171, 5.834, -7.276], [-6.266, 1.51, -7.35], [-2.064, 1.484, -7.339], [-4.176, 4.429, -5.22], [-6.264, 3.055, -5.22], [-8.351, 4.429, -5.22], [-2.088, 3.055, -5.22], [-4.176, 5.803, -3.132], [-6.264, 1.476, -3.132], [-8.351, 5.803, -3.132], [-2.088, 1.476, -3.132], [-4.176, 4.429, -1.044], [-6.264, 3.055, -1.044], [-8.351, 4.429, -1.044], [-2.088, 3.055, -1.044], [-4.176, 5.803, 1.044], [-6.264, 1.476, 1.044], [-8.351, 5.803, 1.044], [-2.088, 1.476, 1.044], [-4.176, 4.429, 3.132], [-6.264, 3.055, 3.132], [-8.351, 4.429, 3.132], [-2.088, 3.055, 3.132], [-4.176, 5.803, 5.22], [-6.264, 1.476, 5.22], [-8.351, 5.803, 5.22], [-2.088, 1.476, 5.22], [-0.002, 4.411, 7.286], [-4.18, 4.417, 7.307], [-6.262, 3.033, 7.335], [-2.095, 3.033, 7.339], [-8.352, 5.79, 9.346], [-4.188, 5.782, 9.395], [-2.101, 1.452, 9.453], [-6.265, 1.471, 9.457], [-0.013, 4.394, 11.398], [-4.172, 4.431, 11.508], [-2.1, 3.041, 11.555], [-6.255, 3.051, 11.582], [-0.11, 5.839, 13.361], [-4.14, 5.807, 13.574], [-6.298, 1.403, 13.662], [-2.113, 1.573, 13.778], [-0.044, 4.513, 15.654], [-4.295, 4.632, 16.094], [-6.387, 2.528, 16.308], [-1.1, 1.697, 16.589], [-6.962, 5.774, 18.042], [-3.99, 1.474, 17.772], [-1.913, 4.42, 17.962], [-7.046, 2.774, 19.374], [-4.438, 4.378, 19.559], [-1.434, 1.242, 19.65], [-4.283, 1.45, 20.897], [-1.247, 4.164, 20.831], [-7.08, 5.93, 21.171], [-4.412, 4.357, 22.658], [-1.492, 1.577, 22.732], [-7.071, 2.96, 22.622]]}}], "notes_on_the_results": {"notes": ["in cells 1 and 2 the two interfaces together are rich in the semiconductor's anions, as the search could choose among a face's endings and add atoms; a real contact with fewer to draw on could have another barrier", "at hole barriers under −0.03 eV the Fermi level is inside r²SCAN's own valence band, whose holes may hold the barrier up", "in 2 of its 4 cells the two crystals have mixed, so the interface isn't abrupt: the barrier there is that of the mixed layer found, and not of the contact's own crystal and face, and the interface energy includes the heat of that reaction, as far as this thin cell and short search let it go", "the search could add or remove atoms at the chemical potentials given, as if from a reservoir, and the interface energy includes what that gained; had the two crystals been their only source, with pure elements left over or the alloy's proportions shifted, the same cells would give 0.36 J/m², or less if those elements reacted in turn", "in cells 1 and 3 the thin contact has sheared, changed its structure or lost its order, as most atoms in its middle have left its crystal's sites, and the interface energy includes what that gained", "the learned potential has this contact's own cell up to 4% from r²SCAN's, so its choice of cells, and the strain energy that the interface energy rests on, are less sure"]}, "run_times": ["structure search with the learned potential PET-MAD, 8 runs (76 to 157 atoms): 369 to 973 s each on 16 vCPUs (AMD EPYC).", "r²SCAN relaxation in our DFT code, 3 runs (77 to 153 atoms): 65 to 383 s each on 16 vCPUs (AMD EPYC).", "r²SCAN single point in our DFT code (153 atoms): 1,051 s on 60 vCPUs (AMD EPYC).", "r²SCAN single point in our DFT code, 2 runs (77 to 118 atoms): 88 to 115 s each on 16 vCPUs (AMD EPYC).", "r²SCAN relaxation in our DFT code (157 atoms): 111 s on 60 vCPUs (AMD EPYC).", "r²SCAN single point in our DFT code (157 atoms): 161 s on 60 vCPUs (AMD EPYC)."]}